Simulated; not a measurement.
{"formula": "Sr3AlHO4", "space_group": "I4/mcm", "property": "dielectric response", "method": {"name": "r²SCAN perturbation theory, at 0 K", "program": "dft"}, "notes": ["Any group that turns in the real crystal, and would add to the static permittivity, is held here in one orientation.", "The indices and the reflectance, at normal incidence, hold well below the gap and above the vibrations, and the polarisability is by Clausius and Mossotti's relation. A single permittivity is a mean over directions, and the single index and the reflectance follow from the mean electronic permittivity. The principal indices are listed lowest first, and the birefringence is their spread.", "Tensors have x along a and y in the plane of a and b, and a Born tensor is that of the atom at its site's listed position, with a row for each direction of the field. An element's sites are numbered in the structure's order.", "The listed frequencies are harmonic, at Γ and transverse, with each degenerate set given once. Stability away from Γ wasn't calculated.", "The remaining notes are on the crystal's structure and ground state.", "The gap in r²SCAN is typically 20 to 30% too narrow, by our tests."], "structure": {"cell": {"a": 6.735, "c": 11.178}, "sites": [["Sr", "4a", 0, 0, 0.25], ["Sr", "8h", 0.1681, 0.6681, 0], ["Al", "4b", 0, 0.5, 0.25], ["O", "16l", 0.1428, 0.6428, 0.3518], ["H", "4c", 0, 0, 0]], "relaxed_in": "r²SCAN", "starting_structure": "a calculated one from the Open Quantum Materials Database"}, "values": {"static_permittivity": 16.3, "electronic_permittivity": 3.46, "ionic_permittivity": 12.8, "refractive_index": 1.86, "principal_refractive_indices": [1.854, 1.862, 1.862], "birefringence": 0.007, "reflectance_below_the_gap": 0.09, "electronic_polarisability_Å3_per_formula_unit": 13.6, "static_permittivity_tensor": [[17.1, 0, 0], [0, 17.1, 0], [0, 0, 14.6]], "electronic_permittivity_tensor": [[3.47, 0, 0], [0, 3.47, 0], [0, 0, 3.44]], "born_charges_e": [{"site": "Sr1", "mean": 2.46, "tensor": [[2.51, 0, 0], [0, 2.51, 0], [0, 0, 2.36]]}, {"site": "Sr2", "mean": 2.32, "tensor": [[2.3, 0.29, 0], [0.29, 2.3, 0], [0, 0, 2.37]]}, {"site": "Al", "mean": 2.48, "tensor": [[2.29, 0, 0], [0, 2.29, 0], [0, 0, 2.87]]}, {"site": "O", "mean": -2.16, "tensor": [[-2.11, -0.14, -0.21], [-0.14, -2.11, -0.21], [-0.2, -0.2, -2.27]]}, {"site": "H", "mean": -0.94, "tensor": [[-0.96, 0.01, 0], [-0.01, -0.96, 0], [0, 0, -0.9]]}], "infrared_active_frequencies_cm-1": [92, 126, 175, 189, 201, 228, 420, 450, 623, 695, 758, 977, 1039], "permittivity_that_each_adds": [3.55, 1.47, 0.64, 3.65, 0.42, 1.7, 0.28, 0.05, 0.44, 0.35, 0.08, 0.18, 0.04], "other_optical_frequencies_cm-1": [75, 79, 116, 120, 130, 142, 146, 169, 181, 197, 237, 243, 247, 270, 291, 314, 421, 433, 493, 692, 695, 695, 700, 744], "highest_polar_longitudinal_frequency_cm-1": 1062}, "ground_state": {"method": "r²SCAN", "program": "dft", "energy_above_hull_meV_per_atom": 0, "magnetic_order": "none"}, "notes_on_the_results": {"notes": ["Of the 12.8 that the ions add to the mean permittivity, 3.65 comes from the vibration at 189 cm⁻¹ (kinetic energy 52% Sr and 40% O), 3.55 from that at 92 cm⁻¹ (89% Sr and 10% O) and 1.70 from that at 228 cm⁻¹ (58% O and 37% Sr). The polar vibrations' mean frequency, weighted by what each adds and taken over inverse squares, is 138 cm⁻¹.", "The lowest optical vibration's kinetic energy is 82% Sr and 18% O, and the highest one's 98% H.", "The structure's symmetry forbids piezoelectricity."], "on_the_method": {"known_error": "In our tests against measurements, in r²SCAN, electronic permittivities of main-group and closed-shell compounds were typically 4% too high (65 crystals), and static ones under 20 were 4% off (85, mostly measured at room temperature), but no tested crystal was molecular or hydrogen-bonded."}}, "run_times": {"this_property": ["r²SCAN DFPT Γ-point phonons, permittivity and Born charges with their ground state (18 atoms, 32 k-points, further k-points of its own for the field's response): 15 s on 16 vCPUs (AMD EPYC)."]}}